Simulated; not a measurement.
{"series": "H2O* + O* → 2 OH* on tetragonal MoSi₂(112)", "what_changes": "the layer that covers the face", "about": "These values are gathered from the members' own records, and the series may have further members that aren't given here. A pair of members is compared in the methods that have both. The methods disagree on it if two put it in opposite orders, each by more than any stated margin, and it's otherwise too close to tell if one is within that margin. Signs are counted likewise. A percentage is null where the mean size is within the margin. Agreement between methods doesn't show that they're right.", "quantities": [{"quantity": "the top above the reactants, in eV", "methods_and_checks": ["Plane-wave PAW DFT. rev-vdW-DF2 made the structures and vibrations, from starts that learned potentials proposed, and r²SCAN+rVV10, optB88-vdW and RPBE are single points on those structures. optB88-vdW is close kin to rev-vdW-DF2, so their agreement shows little. RPBE has no dispersion, so it binds large fragments too weakly, to the slab and to each other. A star marks what is adsorbed. Energies are electronic, with no zero-point energy unless they say so. PET-MAD ran with D3 dispersion. A covered cell keeps its whole layer, and no barrier to getting through that is counted. Against 15 barriers of small molecules on Ru, Rh, Ir and NiAl, derived from measurements (three are those of functionals that match molecular beams, one of them RPBE), the mean absolute error was 0.41 eV (46% of the mean size) in rev-vdW-DF2, 0.50 (55%) in r²SCAN+rVV10, 0.35 (39%) in optB88-vdW and 0.16 (18%) in RPBE. On average rev-vdW-DF2 put the 7 from the gas 0.56 eV (77%) too low, the 5 splittings on the surface 0.29 eV (31%) too low and the 3 recombinations 0.28 eV (22%) too high. In rev-vdW-DF2, 29 differences between them of over 0.2 eV (0.87 on average) were 58% off, and 86% had the right sign. So rev-vdW-DF2 missed our pass mark (0.2 eV and 25%, with differences under 50% off and 85% right in sign). RPBE met it. Trends between faces are barely tested. No measured case had a halogen, a precursor or a large ligand, or was on Mo or a silicide. That check is of clean faces. Among spectators only two values were checked, water's binding among O on Ru and CO's barrier to burning among O on Rh (with 0.44 of a layer, against the measured 0.5), and the mean absolute error was 0.18 eV (20% of the mean size) in rev-vdW-DF2, 0.33 (37%) in r²SCAN+rVV10, 0.18 (21%) in optB88-vdW and 0.27 (30%) in RPBE. These are too few for a pass."], "members": [{"member": "none", "rev-vdW-DF2": -0.28, "r²SCAN+rVV10": -0.31, "optB88-vdW": -0.25, "RPBE": -0.19}, {"member": "O*, 18 in the cell, or 14.5 a nm²", "note": "Its own record lists doubts. ", "r²SCAN+rVV10": 0.14, "optB88-vdW": 0.19, "RPBE": 0.08}]}]}